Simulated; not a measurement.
{"formula": "ZrRhSn", "space_group": "P-62c", "property": "Raman spectrum", "method": {"name": "harmonic modes at Γ, from force constants by perturbation theory in r²SCAN", "program": "The DFT code, with our own scripts for the modes and their symmetries", "known_error": "In our tests on 8 metals, half of 23 measured Raman lines were met within 2.1%, but three were 13 to 15% off."}, "notes": ["The lines' areas aren't calculated.", "The k-points can move a metal's low modes far: in our tests a denser mesh raised one by half in one metal, and made a large imaginary one real in another.", "The values leave out spin–orbit coupling."], "caution": "Some of these results are doubtful; see the notes after them.", "values": {"lines_allowed_by_symmetry": 21, "strongest_line_cm-1": null, "strongest_line_percent_of_area": null, "strongest_line_efficiency_1e-9_per_cm_per_sr": null, "total_efficiency_1e-9_per_cm_per_sr": null, "lines": [{"frequency_cm-1": 82, "symmetry": "E′", "kinetic_energy_and_motion": "Sn 42%, Zr 38%, Rh 21%"}, {"frequency_cm-1": 90, "symmetry": "E″", "kinetic_energy_and_motion": "Sn 49%, Rh 29%, Zr 23%"}, {"frequency_cm-1": 99, "symmetry": "E′", "kinetic_energy_and_motion": "Sn 39%, Zr 31%, Rh 30%"}, {"frequency_cm-1": 105, "symmetry": "A1′", "kinetic_energy_and_motion": "Rh 81%"}, {"frequency_cm-1": 117, "symmetry": "E′", "kinetic_energy_and_motion": "Zr 54%, Rh 27%, Sn 19%"}, {"frequency_cm-1": 117, "symmetry": "E″", "kinetic_energy_and_motion": "Zr 73%, Sn 27%"}, {"frequency_cm-1": 119, "symmetry": "A1′", "kinetic_energy_and_motion": "Zr 72%, Sn 28%"}, {"frequency_cm-1": 123, "symmetry": "E″", "kinetic_energy_and_motion": "Sn 46%, Rh 42%"}, {"frequency_cm-1": 127, "symmetry": "E′", "kinetic_energy_and_motion": "Zr 75%, Sn 16%"}, {"frequency_cm-1": 145, "symmetry": "E″", "kinetic_energy_and_motion": "Sn 72%, Zr 26%"}, {"frequency_cm-1": 148, "symmetry": "A1′", "kinetic_energy_and_motion": "Zr 69%, Rh 19%"}, {"frequency_cm-1": 154, "symmetry": "E′", "kinetic_energy_and_motion": "Zr 58%, Rh 40%"}, {"frequency_cm-1": 160, "symmetry": "E′", "kinetic_energy_and_motion": "Rh 85%"}, {"frequency_cm-1": 167, "symmetry": "E″", "kinetic_energy_and_motion": "Rh 61%, Zr 37%"}, {"frequency_cm-1": 180, "symmetry": "E″", "kinetic_energy_and_motion": "Sn 50%, Rh 49%"}, {"frequency_cm-1": 180, "symmetry": "E′", "kinetic_energy_and_motion": "Zr 56%, Rh 43%"}, {"frequency_cm-1": 196, "symmetry": "E′", "kinetic_energy_and_motion": "Sn 47%, Rh 37%, Zr 16%"}, {"frequency_cm-1": 201, "symmetry": "E″", "kinetic_energy_and_motion": "Sn 54%, Zr 28%, Rh 18%"}, {"frequency_cm-1": 207, "symmetry": "E′", "kinetic_energy_and_motion": "Sn 50%, Rh 46%"}, {"frequency_cm-1": 210, "symmetry": "A1′", "kinetic_energy_and_motion": "Sn 56%, Zr 43%"}, {"frequency_cm-1": 215, "symmetry": "E′", "kinetic_energy_and_motion": "Sn 41%, Zr 29%, Rh 29%"}], "optical_modes_by_where_symmetry_allows_them": {"Raman": "4A1′ + 7E″", "infrared": "4A2″", "Raman and infrared": "10E′", "neither Raman nor infrared": "4A1″ + 5A2′"}}, "structure": {"cell": {"a": 7.352, "c": 7.299}, "sites": [["Zr", "6h", 0.0162, 0.4056, 0.25], ["Rh", "2b", 0, 0, 0.25], ["Rh", "4f", "1/3", "2/3", 0.5355], ["Sn", "6g", 0.7306, 0, 0]], "relaxed_in": "r²SCAN", "starting_structure": "a calculated one from the Materials Project"}, "ground_state": {"method": "r²SCAN", "program": "dft", "energy_above_hull_meV_per_atom": 0, "magnetic_order": "none"}, "notes_on_the_results": {"notes": ["In r²SCAN the crystal has no gap, so any laser would be in resonance.", "A separate calculation of its harmonic spectrum, by frozen waves, found no imaginary mode at its own wavevectors."]}, "run_times": {"this_property": ["r²SCAN DFPT Γ-point phonons with their ground state (18 atoms, 7×7×7 k-mesh): 88 min on 16 vCPUs (Intel Xeon)."]}}